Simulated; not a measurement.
{"formula": "CaAgCrF6", "space_group": "P-31c", "property": "effective masses", "method": {"name": "r²SCAN+U without spin–orbit coupling or phonons, as the bare bands' conductivity masses, averaged over each edge's carriers at 300 K", "program": "The DFT code and BoltzTraP2 26.3.1"}, "notes": ["A carrier's mass is the harmonic mean over directions.", "The distance to the next band is the least at one k-point, among the states within 0.1 eV of the edge.", "A density-of-states mass is that of one band with both spins which would hold as many carriers.", "Spin–orbit coupling splits a degenerate valence top, and can make the holes' density-of-states mass lighter.", "The moments are held in their order, which a real crystal may have lost at 300 K. Another order, even of nearly the same energy, can halve or double a heavy mass.", "These masses can depend strongly on the U, and with the same U two codes differed by a quarter in one of our tests. Real carriers in such a crystal may hop as small polarons, which are left out.", "Coordinates of k are in the reciprocal axes of the conventional cell.", "The remaining notes are on the crystal's structure and ground state.", "In our tests on five chlorides and bromides, the gap in r²SCAN with a U was up to 1.5 eV too narrow. We have tested no fluoride, whose gap may be several eV too narrow.", "r²SCAN+U can choose the wrong magnetic order, or give one to a crystal that really has none."], "caution": "Some of these results are doubtful; see the notes after them.", "values": {"electron_mass_mₑ": 3.2, "electron_masses_by_direction_mₑ": {"in the ab plane": 3.8, "along c": 2.4}, "electron_density_of_states_mass_mₑ": 3.1, "effective_density_of_conduction_states_at_300_K_per_cm3": 1.4e+20, "conduction_bottom_at": "near k = (0.66, −0.33, 0.35)", "distance_to_the_next_conduction_band_of_its_spin_eV": 0.14, "distance_to_the_conduction_bottom_of_the_other_spin_eV": 0.28, "hole_mass_mₑ": 7.0, "hole_masses_by_direction_mₑ": {"in the ab plane": 8.4, "along c": 5.3}, "hole_density_of_states_mass_mₑ": 10, "effective_density_of_valence_states_at_300_K_per_cm3": 8.4e+20, "valence_top_at": "Γ", "distance_to_the_next_valence_band_of_its_spin_eV": 0.0, "distance_to_the_valence_top_of_the_other_spin_eV": 0.15}, "structure": {"cell": {"a": 5.682, "c": 9.343}, "sites": [["Ag", "2b", 0, 0, 0], ["Ca", "2c", "1/3", "2/3", 0.25], ["Cr", "2d", "2/3", "1/3", 0.25], ["F", "12i", 0.0453, 0.3896, 0.6376]], "relaxed_in": "r²SCAN+U (U = 1 eV on Cr)", "starting_structure": "a calculated one from the Alexandria database"}, "ground_state": {"method": "r²SCAN+U", "program": "dft", "energy_above_hull_meV_per_atom": 50, "magnetic_order": "ferromagnetic", "kind_of_order_is_decided_in_this_method": false}, "notes_on_the_results": {"notes": ["Two bands of one spin meet at the valence top.", "The remaining notes are on the crystal's structure and ground state.", "The magnetic order is undecided, since the lowest states are too close to rank with confidence.", "The gap depends on the order: in r²SCAN+U and on the same k-points, another state, with opposed spins and no net moment, has a gap that is 0.22 eV wider."], "on_the_method": {"known_error": "We have no test on magnets or on bands as narrow as its electrons' and holes', whose masses depend strongly on the functional and the U, and whose real carriers often hop as small polarons."}}, "run_times": {"this_property": ["r²SCAN+U single point with band energies, 6 runs (18 atoms, 196 k-points, spin-polarised): from 13 s (bands at 1 k-point) to 68 s (bands at 320 k-points) on 16 vCPUs (AMD EPYC), summing to 3.9 min.", "BoltzTraP2, band interpolation and Boltzmann transport (18 atoms, 14 bands, 398 irreducible k-points): 9 s on 4 vCPUs (Intel Xeon).", "Together these used 62 vCPU-minutes."]}}